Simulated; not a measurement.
{"formula": "LiHC2O2", "space_group": "P-1", "property": "orbital make-up of the electronic states", "method": {"name": "r²SCAN, with Löwdin's projections of the states", "program": "our DFT code", "known_error": "In our tests on 61 crystals, our DFT code and VASP agreed within 0.05 eV on a centre and 1 point on a share nine times in ten, but another choice of orbitals often changes a share by 10 to 60% of itself, and typically moves a centre by 0.1 eV, or by 0.3 for an early metal's d and 0.7 for a metal's p."}, "notes": ["Our DFT code projects the states on free atoms' orbitals, made orthogonal by Löwdin's method, and our own script averages over energy, so counts and shares are approximate.", "A shell's centre is the mean energy of the middle 80% of its filled states, over all its element's atoms, and its marks are the means around their 10% and 90% points. Its count includes its share of the bonds, so a formally empty shell has one too.", "What a shell has below the lowest energy that is counted, as in the 2s bands of N, O and F, is left out, so its count can be short.", "Energies are from the valence-band top, and states are counted down to −12 eV. A shell may have gaps between its marks, so its centre is a mean and needn't be a level. Weight in a distant band can pull a mark far out, and the centre too.", "The shares of the highest filled and the lowest empty state are means over any states that are degenerate with them. Those within 0.3 eV can differ, since a flatter band nearby can outweigh that state.", "The rest of the states lies in shells that aren't named, such as most elements' outer s, or in no orbital, as between the atoms. Most metals' empty p shells aren't projected on, so their neighbours' counts and shares take in part of that weight.", "The remaining notes are on the crystal's structure and ground state.", "The gap in r²SCAN is typically 20 to 30% too narrow, by our tests."], "values": {"filled_shells": {"H 1s": {"electrons_per_atom": 0.7, "centre_eV": -4.99, "lower_mark_eV": -8.5, "upper_mark_eV": -2.8}, "C 2p": {"electrons_per_atom": 2.4, "centre_eV": -4.57, "lower_mark_eV": -8.9, "upper_mark_eV": -0.6}, "O 2p": {"electrons_per_atom": 4.8, "centre_eV": -2.49, "lower_mark_eV": -6.3, "upper_mark_eV": -0.2}}, "shares_within_0.3_eV_of_the_valence_band_top_percent": {"O 2p": 81, "C 2p": 17, "the rest": 2}, "shares_within_0.3_eV_of_the_conduction_band_bottom_percent": {"C 2p": 69, "O 2p": 27, "the rest": 4}, "shares_of_the_highest_filled_state_percent": {"O 2p": 92, "C 2p": 5, "the rest": 2}, "shares_of_the_lowest_empty_state_percent": {"C 2p": 66, "O 2p": 28, "the rest": 6}}, "structure": {"cell": {"a": 3.329, "b": 4.932, "c": 7.445, "alpha": 77.04, "beta": 86.69, "gamma": 78.76}, "sites": [["Li", "2i", 0.0504, 0.3222, 0.3779], ["H", "2i", 0.3568, 0.3225, 0.9499], ["C", "2i", 0.3, 0.0619, 0.7527], ["C", "2i", 0.4175, 0.1058, 0.9323], ["O", "2i", 0.0968, 0.2726, 0.6457], ["O", "2i", 0.3971, 0.8182, 0.7165]], "relaxed_in": "r²SCAN", "starting_structure": "a measured one from the Crystallography Open Database"}, "ground_state": {"method": "r²SCAN", "program": "our DFT code", "energy_above_hull_meV_per_atom": 159, "magnetic_order": "none"}, "run_times": {"this_property": ["Our DFT code, r²SCAN single point with density of states (12 atoms, 192 k-points, 1,632-point k-mesh for the density of states): 16 s on 16 vCPUs (AMD EPYC)."]}}